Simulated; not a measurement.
{"formula": "AgMn3(BO3)4", "space_group": "R32", "property": "magnetocrystalline anisotropy and orbital moments", "method": {"name": "r²SCAN with spin–orbit coupling, by second variation with a local stand-in for r²SCAN's exchange–correlation kernel in the spins' response", "program": "dft", "known_error": "On 20 ferromagnetic metals in our tests, given their measured structures and orders, it had the measured easy direction for 15 and the anisotropy constant within a factor of two for 10, but another order can reverse its sign."}, "notes": ["The finest k-mesh has 1,664 points, with 112 empty bands and a smearing of 0.1 eV.", "The remaining notes are on the crystal's structure and ground state.", "r²SCAN+U can choose the wrong magnetic order, or give one to a crystal that really has none."], "caution": "The crystal's structure or ground state is in some doubt; see the notes after the results.", "structure": {"cell": {"a": 9.43, "c": 7.482}, "sites": [["Ag", "3a", 0, 0, 0], ["Mn", "9d", 0.5501, 0, 0], ["B", "3b", 0, 0, 0.5], ["B", "9e", 0.4447, 0, 0.5], ["O", "9e", 0.5924, 0, 0.5], ["O", "9e", 0.8541, 0, 0.5], ["O", "18f", 0.0281, 0.2162, 0.1979]], "relaxed_in": "r²SCAN+U (U = 1.7 eV on Mn)", "starting_structure": "a calculated one from the Alexandria database"}, "values": {"anisotropy_constant_MJ_per_m3": null}, "ground_state": {"method": "r²SCAN+U", "program": "dft", "energy_above_hull_meV_per_atom": 54, "magnetic_order": "ferromagnetic"}, "notes_on_the_results": {"notes": ["None of the figures below is given as a value, since it is an oxide or a halide that comes out as a metal, which is often false and then spoils the anisotropy.", "Spin–orbit coupling is added to the collinear state by second variation. In r²SCAN the spin moments within atomic spheres are Mn 2.84 μB. This calculation leaves out the U, so its moments and gap differ from the ground state's. The net spin moment gives μ₀M = 0.61 T.", "The easy axis comes out as c. Spins at right angles to it, along a, cost 0.0159 meV per magnetic atom more, so K = 0.0397 MJ/m³, to within about 0.0126 from the k-points and their smearing.", "Orbital moments within atomic spheres, in second variation, with the spins along c and then along a, and positive where parallel to the atom's spin: Ag 0.012 and 0.011; Mn −0.018 and −0.018 μB.", "The remaining notes are on the crystal's structure and ground state.", "The gap depends on the magnetic order: on the k-points of the final runs in r²SCAN+U, an order with opposed spins at +16.0 meV per Mn has a gap of about 0.8 eV, where the given order has none.", "The crystal comes out as a metal with its U, which suits insulators: a U favours moments, and an order of charges or orbitals that would open a gap can be missed."]}, "run_times": {"this_property": ["r²SCAN single point with force-theorem magnetic anisotropy, 2 runs (20 atoms, 208 k-points, spin-polarised): 67 s and 2.8 min (1,664-point k-mesh for the non-self-consistent bands) on 16 vCPUs (AMD EPYC).", "pymatgen, Ewald sums of magnetic dipoles: 1 s on 4 vCPUs (AMD EPYC).", "Together these used 63 vCPU-minutes."]}}